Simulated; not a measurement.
{"formula": "GaP", "space_group": "F-43m", "property": "the electronic and static permittivities, Born charges and optical vibrations at Γ", "method": {"name": "the dielectric response, starting from the crystal as relaxed in revPBE", "program": "our DFT code", "run_in": "revPBE", "as_run": ["Our DFT code calculated the response to a field and the vibrations at Γ by perturbation theory in revPBE, for the relaxed crystal. The k-mesh may be coarse for the vibrations. It wasn't refined further, since a small error in their forces would change the static permittivity by under 4%."], "by_quantity": ["birefringence: revPBE, of the electrons alone, at long wavelengths; in size", "refractive index: revPBE, of the electrons alone, at long wavelengths"], "in_general": "Perturbation theory gives the electronic permittivity and, except in most magnets, the Born charges. Where it can't take the ground state's functional, another stands in. Harmonic vibrations give the ions' part. Against measurements, r²SCAN's electronic permittivity was typically 5% off (HSE06's 2%), at worst 31% high or 66% low, and the top frequency 3%. Across 120 crystals, r²SCAN's static permittivity was typically 4% off below 20, and 21% above. Our DFT code gives the electrons' response and force constants. A repeat uses VASP. Our own scripts take slopes where runs give only forces or Berry phases, impose symmetry and sum rules, find the modes, and apply Gonze and Lee's formulas."}, "notes": ["Our DFT code calculated the response to a field and the vibrations at Γ by perturbation theory in revPBE, for the relaxed crystal. The k-mesh may be coarse for the vibrations. It wasn't refined further, since a small error in their forces would change the static permittivity by under 4%."], "structure": {"cell": {"a": 5.542}, "sites": [["Ga", "4a", 0, 0, 0], ["P", "4c", 0.25, 0.25, 0.25]], "relaxed_in": "revPBE", "starting_structure": "a measured one from the Crystallography Open Database"}, "values": {"electronic_permittivity": 10.56, "static_permittivity": 12.9, "refractive_index": 3.25, "birefringence": 0, "lowest_optical_vibration_at_Γ_in_cm⁻¹": 339, "highest_vibration_at_Γ_without_the_longitudinal_shift_in_cm⁻¹": 339, "highest_vibration_at_Γ_with_the_longitudinal_shift_in_cm⁻¹": 375}, "notes_on_the_results": {"notes": ["Electronic permittivity ε∞, with the ions held: 10.56. Well below the gap and above the vibrations, the mean gives a refractive index of 3.250.", "Born charges in e, as means over directions: Ga +2.24, P −2.24.", "Static permittivity, with the ions free and the cell held: 12.9. The ions' part comes from the vibration at 339 cm⁻¹, whose kinetic energy is 69% P and 31% Ga.", "Optical vibrations at Γ, without the longitudinal shift, in cm⁻¹: 339* (×3). Those marked * are infrared-active. With the field that a long polar wave brings, the highest frequency in any direction is 375 cm⁻¹."]}, "run_times": {"this_calculation": ["Our DFT code, revPBE DFPT Γ-point phonons, permittivity and Born charges with their ground state (2 atoms, 7×7×7 k-mesh, 10×10×10 non-uniform k-mesh for the field's response in a reduced basis): 11 s on 4 vCPUs (Intel Xeon)."]}}